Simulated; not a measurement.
{"formula": "BaAgIn3", "space_group": "I4mm", "property": "optical response and colour of a metal", "method": {"name": "r²SCAN", "program": "dft", "known_error": "In our tests on 21 metals, its reflectance near 633 nm missed the measured one by 4 percentage points in the median, but by 19 to 28 in copper, TiN and AuAl₂, and in an earlier test by 38 in VN."}, "notes": ["The spectrum is that of independent particles, without local fields or spin–orbit coupling. The free electrons' damping isn't calculated, but taken as 0.1 eV. The transitions between bands are smeared by 0.1 eV, and their lifetimes, which would smooth peaks and dips, are left out.", "A reflectance is a flat surface's at normal incidence, and the colour is that of its mirror reflection in daylight. They and ε are means over polarisations. The film is free-standing and has that mean ε, and the sunlight is AM1.5G. The sphere is far smaller than the wavelength, and a value for a range is a mean over photon energy. The dip is the lowest clear local minimum from 390 to 750 nm, and its place is only rough.", "r²SCAN puts the filled d bands of Ag too high, so any transitions from them begin too low, in a true metal by some tenths of an eV.", "The lowest plasmon is taken as the first energy at which ε₁ rises through zero with an ε₂ under 2, or under 5 if that zero is sharp. The strongest peak of energy loss can lie far higher. Over 8 eV ε₁ often grazes zero, so the plasmon can be many eV wide, and another zero could have counted. Its energy hasn't been tested against measurement."], "structure": {"cell": {"a": 4.81, "c": 12.221}, "sites": [["Ba", "2a", 0, 0, 0], ["Ag", "2a", 0, 0, 0.3822], ["In", "2a", 0, 0, 0.6091], ["In", "4b", 0, 0.5, 0.257]], "relaxed_in": "r²SCAN", "starting_structure": "a calculated one from the Open Quantum Materials Database"}, "values": {"unscreened_plasma_energy_of_free_electrons_eV": 5.26, "least_unscreened_plasma_energy_over_polarisations_eV": 4.57, "polarisation_of_plasmon_and_onset": "across c", "lowest_plasmon_eV": 10.22, "interband_onset_eV": null, "reflectance_percent": {"450 nm": 57, "550 nm": 53, "633 nm": 58, "650 nm": 60}, "permittivity_at_633_nm": {"ε1": -5.5, "ε2": 14}, "dip_in_reflectance": {"wavelength_nm": 530, "reflectance_percent": 53}, "interband_ε2": {"0.5 eV": 19, "0.75 eV": 21, "1 eV": 27, "1.25 eV": 30, "1.5 eV": 31, "2 eV": 13, "3 eV": 12, "5 eV": 3.7}, "plasmonic_quality_−ε1/ε2_at_633_nm": 0.39, "colour_CIELAB": {"L*": 79, "a*": 4, "b*": -2, "C*": 5}, "sunlight_absorbed_by_an_opaque_piece_percent": 38, "daylight_through_a_10_nm_film_percent": 30, "width_of_hyperbolic_range_eV": 0.0, "absorption_of_a_small_sphere_in_water_um2_per_um3": {"400 to 700 nm": 17, "700 to 1350 nm": 5.7}, "mean_interband_ε2_from_800_to_2500_nm": 26}, "ground_state": {"method": "r²SCAN", "program": "dft", "energy_above_hull_meV_per_atom": 0, "magnetic_order": "none"}, "notes_on_the_results": {"notes": ["The free electrons' plasma energy is 5.26 eV (5.6 across c and 4.6 along c). The plasmon is given for light polarised across c, where the crystal conducts best. That polarisation's ε₁ first rises through zero at 1.03 eV, but with an ε₂ of 30 that is too damped to count as a plasmon. The lowest zero that is sharp, or has little loss, is the plasmon at 10.22 eV.", "Up to 8 eV, the mean ε₂ of the transitions between bands has a local peak of 33 at 1.4 eV. For light polarised across c, the ε₂ of the transitions between bands is already over 1 at 0.3 eV, the lowest energy that is looked at, so no onset is given. A clear window, in which it stays under 1 just above the plasmon, is looked for only where the plasmon lies under 5 eV.", "At 633 nm, by axis, ε is −10 + 14i across c and 4.1 + 14i along c. Depending on the polarisation, it reflects 66% across c and 43% along c, a contrast of 22 points by the unrounded values.", "The absorption of a small sphere of it in water has no strong, clear peak between 0.5 and 5 eV, but rises to 125 μm² per μm³ by 5 eV. The sphere's plasmon needs ε₁ near −3.5 and a small ε₂.", "From 1.64 eV to 2.76 eV, ε₁ is negative for one polarisation and positive for another, and that is the widest of several such stretches. But to count as hyperbolic it has to be larger in size than ε₂ in both, and no such range is 0.05 eV wide. Within that stretch it comes nearest at 1.84 eV, where ε is −14 + 15i across c and 4.0 + 12i along c."]}, "run_times": {"this_property": ["r²SCAN single point with independent-particle optics (5 atoms, 512 k-points, 44 empty bands): 7.4 min on 4 vCPUs (AMD EPYC)."]}}